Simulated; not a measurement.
{"formula": "C18H18O6Zn", "space_group": "C2", "property": "spin–orbit splittings at the band edges", "method": {"name": "r²SCAN with spin–orbit coupling", "program": "dft", "known_error": "In our tests on 11 semiconductors with no atom heavier than tellurium, r²SCAN's split-off energies were typically 5% under the measured ones (in Carrier and Wei, arXiv:cond-mat/0403409), while its gaps are usually too narrow, and its spin splittings have had only one test against measurement (Sakano et al., arXiv:1205.3005)."}, "notes": ["The bands, and so the gap, were made self-consistent with spin–orbit coupling, with no atom moved.", "Coordinates of k are in the reciprocal axes of the conventional cell.", "The remaining notes are on the crystal's structure and ground state.", "In a crystal of molecules, the gap in r²SCAN+rVV10 was typically 35 to 45% narrower than by G₀W₀ in our tests."], "structure": {"cell": {"a": 11.588, "b": 5.022, "c": 13.763, "beta": 101.04}, "sites": [["Zn", "2a", 0, 0.0258, 0], ["H", "4c", -0.0088, 0.3885, 0.6243], ["H", "4c", 0.0437, 0.4681, 0.913], ["H", "4c", 0.0779, 0.9905, 0.3324], ["H", "4c", 0.0792, 0.3597, 0.2287], ["H", "4c", 0.0925, 0.7213, 0.7411], ["H", "4c", 0.1046, 0.0969, 0.5309], ["H", "4c", 0.1677, 0.3149, 0.9442], ["H", "4c", 0.1806, 0.6508, 0.4486], ["H", "4c", 0.1935, -0.019, 0.8464], ["C", "4c", 0.0859, 0.4089, 0.6344], ["C", "4c", 0.1467, 0.7062, 0.105], ["C", "4c", 0.143, 0.5985, 0.6996], ["C", "4c", 0.1492, 0.2468, 0.5812], ["C", "4c", 0.1714, 0.3365, 0.2246], ["C", "4c", 0.1726, 0.9684, 0.3426], ["C", "4c", 0.2162, 0.4971, 0.1632], ["C", "4c", 0.2297, 0.7766, 0.407], ["C", "4c", 0.2349, 0.1329, 0.2885], ["O", "4c", 0.0387, 0.7463, 0.1112], ["O", "4c", 0.0803, 0.2927, 0.929], ["O", "4c", 0.1923, 0.8494, 0.0472]], "relaxed_in": "r²SCAN+rVV10", "starting_structure": "a measured one from the Crystallography Open Database"}, "values": {"r²SCAN_gap_without_the_coupling_eV": 2.94, "r²SCAN_gap_with_the_coupling_eV": 2.94, "valence_top_at": "near k = (0, 0.56, 0)", "conduction_bottom_at": "near k = (0.67, 0, 0.17)", "valence_spin_splitting_meV": 0, "conduction_spin_splitting_meV": 0}, "ground_state": {"method": "r²SCAN+rVV10", "program": "dft", "energy_above_hull_meV_per_atom": 153, "magnetic_order": "none"}, "notes_on_the_results": {"notes": ["Without the coupling, neither edge is a threefold level that lies clear of the other bands, so no split-off energy is given.", "Spins at the valence edge: the band's two branches lie within 1 meV of each other. The edge is a valley away from the k-points at which time reversal makes them meet, so it has no linear coefficient.", "Spins at the conduction edge: the band's two branches lie within 1 meV of each other. The edge lies 0.186 Å⁻¹ from the zone-boundary point k = (1, 0, 0), where time reversal makes them meet, and 1.8 meV lower than the band there. That is more than the splitting, so the edge has been moved by something else, and no linear coefficient describes it.", "The remaining notes are on the crystal's structure and ground state.", "Its volume ends 8% smaller than in the measured structure from which it began. The calculation leaves out thermal and zero-point expansion."]}, "run_times": {"this_property": ["r²SCAN single point (43 atoms, 24 k-points): 21 s on 4 vCPUs (AMD EPYC).", "r²SCAN single point (43 atoms, 120 k-points): 16 s on 16 vCPUs (AMD EPYC).", "r²SCAN single point with band energies, 2 runs (43 atoms, 24 k-points): 16 s (bands at 64 k-points) and 17 s (bands at 44 k-points) on 16 vCPUs (AMD EPYC).", "r²SCAN+SOC single point with band energies (43 atoms, 24 k-points, with a search for the band edges over many further k-points): 68 s on 16 vCPUs (AMD EPYC).", "Together these used 33 vCPU-minutes."]}}